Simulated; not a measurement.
{"reaction": "[Hg(SO₄)(H₂O)₅] ⇌ [Hg(SO₄)(OH)(H₂O)₂]⁻ + 2 H₂O + H⁺", "what": "Loss of a proton from Hg(II) with 1 × sulfate, at a net charge of 0", "ligand": {"name": "sulfate", "as_a_neutral_molecule": "H₂SO₄", "SMILES_without_its_movable_protons,_and_with_its_donors_numbered": "[O-:1]S([O-:2])(=[O:3])=[O:4]"}, "about": "An equilibrium in water at 25 °C and infinite dilution, of the sort that decides what wet etches, cleans and polishes dissolve and keep in solution. A complex here has one central atom, and is given in its lowest form found, with whatever number of bound waters that has. Ions and ligands are crossed to fill series, so many of these species would really precipitate, polymerise or react further, or form too slowly to be seen, and none of that is considered.", "series": ["Loss of a proton from M(II) with 1 × sulfate, at a net charge of 0", "Loss of a proton from Hg(II) with 1 × L, at a net charge of 0", "Loss of a proton from Hg(II) with n × sulfate, at a net charge of +2 − 2n", "Loss of a proton from Hg(II) with 1 × sulfate, at a net charge of q"], "method": {"solvent": "There are two models of the water, both inside a continuum. The fuller one gives each solute 12 explicit outer waters, beyond any that are bound to its centre. The other has no outer waters. The continuum has no hydrogen bonds, and hydrates small or highly charged ions too weakly, so without outer waters a reaction that neutralises charge is often too favourable by many powers of ten.", "structures": "The learned potential OrbMol-v2, with a cheap continuum and corrections from DFT, searched the number of bound waters, the donors, the protons' places, the shape and the conformation. The lowest forms were then relaxed in B3LYP-D4 by PySCF, in C-PCM water with SMD's radii, with def2-SVP on H to F, def2-TZVP on heavier atoms (less the main groups' f functions), and diffuse functions on N, chalcogens and halogens. They were ranked by their free energy in ωB97M-V, the main method, less 8 kJ/mol for each bound water, which is our estimate of its gain from outer waters. The lowest was given outer waters, as were any close second and any likely form with one or two more bound waters, which may last only among outer ones. The lowest of those was then taken, by that method and the potential's vibrations, or by DFT's own where those were in doubt. It's used in every method. The model with no outer waters uses the form from which that cluster was begun, which needn't be its own lowest. Except under its clusters, a species is described below as it is with no outer waters.", "outer_waters": "The learned potential searched about 250 arrangements of the outer waters on that form, and B3LYP-D4 relaxed the whole of the likeliest cluster in which the solute keeps its protons and ligands. Its vibrations are from one-sided differences of DFT's forces, less the potential's estimate of their anharmonic error. A solute X has the chemical potential of X(H₂O)₁₂, less that of (H₂O)₁₂ at a twelfth of the liquid's concentration. One minimum so stands for the liquid's many arrangements. Bound waters may come off as it relaxes, which leaves more than 12 outer ones, and those further ones are subtracted at water's own chemical potential. The solute's conformation isn't searched again among the waters, so it may keep an inner hydrogen bond that they would really open. A free ligand, or an ion with only water's ligands, usually has the mean of two or three independent searches. Any CCSD(T) value with outer waters is ωB97M-V's, plus what CCSD(T) changes in the reaction without them, in which each proton is for this counted as H₃O⁺ less H₂O. There is none if a species has another form among the waters.", "free_energies": "All methods share the terms for nuclear motion: a rigid rotor with B3LYP-D4's unscaled harmonic vibrations, from differences of its forces, with Grimme's free-rotor entropy for modes under about 100 cm⁻¹. Small imaginary wavenumbers, which waters' nearly free turns often give, count as real. The terms include the spin's multiplicity and the symmetry number, which for a complex and its clusters is that of its donors on the nearest ideal polyhedron, halved if it's chiral and its ligand isn't. A linear complex has the whole molecule's, if that is larger. Other forms, conformers and orbital degeneracy aren't counted. Solutes are at 1 mol/L, and water is the pure liquid.", "energies": "Final energies are single points by PySCF, in the def2-TZVPD basis with density fitting, in SMD's continuum of water at 25 °C, with SMD18's radii for Br and I and at least 2 Å for each metal. Elements past Kr have def2's scalar-relativistic core potentials, and there is no other relativity, no spin–orbit coupling and no counterpoise correction. The second continuum is C-PCM, with 1.2 times the van der Waals radii (1.32 Å for H, and at least 2.4 Å for metals) and no surface tensions. The values in a vacuum are on the same structures. There most ions with two or more negative charges don't bind their last electrons, which only the basis holds in. CCSD(T) is a composite estimate of its basis limit in a vacuum, with ωB97M-V's solvation energy added: Hartree–Fock in quadruple zeta, MP2's correlation extrapolated from triple and quadruple zeta (both by PySCF), and Psi4's DLPNO-CCSD(T) less its local MP2 in triple zeta, with its normal cut-offs, but for a tight one on pairs and looser ones on triples. The bases are jun-cc-pV(n+d)Z for H, B to F and Al to Cl, cc-pwCVnZ for the d block, and aug-cc-pwCVnZ less its highest diffuse shell for the heavier p block, with core potentials from Cu on. The d block's outer cores and the heavier p block's d shells are correlated, and other cores are frozen. On 14 small reactions of ours, the local approximation was 0.014 eV (0.6% of their mean size) from canonical CCSD(T) on average, and at most 0.04 eV (3%), and bound every complex a little too weakly.", "water": "With outer waters, a water molecule's chemical potential is the step from (H₂O)₁₂ to (H₂O)₁₃, by the means of about 16 searches of each. Without them, it's that of one molecule in the continuum, at 55.34 mol/L.", "protons": "With outer waters, the proton's chemical potential is calculated, as the step from (H₂O)₁₂ to H⁺(H₂O)₁₂. Without them it isn't calculated: its hydration free energy is −1112.5 kJ/mol, which Tissandier and colleagues derived from measurements (as given by Kelly, Cramer and Truhlar, J. Phys. Chem. B 111, 408).", "properties": "Charges, spins and Wiberg's bond orders are of ωB97M-V's orbitals in SMD, in intrinsic atomic orbitals that are built on the free atoms' Hartree–Fock orbitals. The frontier levels are that calculation's too, where the lowest empty one is often a diffuse state, and the dipole is about the centre of mass.", "tests": "Of 464 species that were searched again with twice the starts, 13 came out over 14 kJ/mol lower with outer waters, which is 2.5 powers of ten in a constant, and 13 as much higher. The largest fall was 25 kJ/mol. Of 925 searches of outer waters on ions that had several, 1 ended over 25 kJ/mol above their middle one, or the lower of two. Such a stray is left out, but wouldn't be noticed in a complex with a ligand, which nearly always has only one. In 189 reactions with no outer waters, ωB97M-V/def2-QZVPPD was 2.9 kJ/mol from the main method on average (4.2% of their free energies' mean size). In 189 reactions with no outer waters, ωB97M-V by Psi4 was 0.9 kJ/mol from the main method on average (1.3% of their free energies' mean size).", "runs": "The runs below include those on rival forms, whose warnings needn't apply to the forms that are used."}, "results": [{"model": "with 12 outer waters", "equation": "[Hg(SO₄)(H₂O)₅] ⇌ [Hg(SO₄)(OH)(H₂O)₂]⁻ + 2 H₂O + H⁺", "known_error": "Against 183 pKa values of complexes and oxoacids that were measured, or follow from measured constants, ωB97M-V's values with 12 outer waters were 1.6 powers of ten off on average (26% of their mean size), with a mean error of −0.3. The other methods' average misses were: PBE0-D3(BJ) 2.2, r²SCAN-D4 2.6, CCSD(T) 2.1 (on 81). Between like-charged cases that differ only in the ion or the ligand, the 1548 changes were off by 55% of their measured mean size, and 90% of the 1221 of a power of ten or more had the right sign. Within one oxidation state, the 563 changes were off by 80% of their measured mean size, and 85% of the 362 of a power of ten or more had the right sign. The check of ωB97M-V, whose marks were 2 powers of ten, 50% and 85%, was missed. For the 50 with this case's charges, the mean error was −1.0, with a standard deviation of 2.2. For the 3 with this ion, the mean error was +0.3. Too few have this ligand to give an error for those.", "scatter": "Independent searches of one solute's outer waters scatter by about 6 kJ/mol, which here is a standard deviation of about 1.4 in the value.", "pKa": {"ωB97M-V": 6.2, "PBE0-D3(BJ)": 0.9, "r²SCAN-D4": 1.9, "CCSD(T)": 2.1}, "agreement": "The 4 methods agree in sign, and span 5.3, or 85% of ωB97M-V's value. They share the structures and the model of the water, whose errors aren't in that spread."}, {"model": "with no outer waters", "equation": "[Hg(SO₄)(H₂O)₅] ⇌ [Hg(SO₄)(OH)(H₂O)₂]⁻ + 2 H₂O + H⁺", "known_error": "Against 184 pKa values of complexes and oxoacids that were measured, or follow from measured constants, ωB97M-V's values with no outer waters were 3.7 powers of ten off on average (61% of their mean size), with a mean error of −1.6. The other methods' average misses were: PBE0-D3(BJ) 3.7, r²SCAN-D4 3.6, LC-ωPBE-D3(BJ) 3.8, CCSD(T) 4.3 (on 98). Between like-charged cases that differ only in the ion or the ligand, the 1583 changes were off by 91% of their measured mean size, and 87% of the 1256 of a power of ten or more had the right sign. Within one oxidation state, the 564 changes were off by 118% of their measured mean size, and 85% of the 363 of a power of ten or more had the right sign. The check of ωB97M-V, whose marks were 2 powers of ten, 50% and 85%, was missed. For the 51 with this case's charges, the mean error was −1.4, with a standard deviation of 3.9. For the 3 with this ion, the mean error was −1.8. Too few have this ligand to give an error for those.", "pKa": {"ωB97M-V": -1.4, "PBE0-D3(BJ)": -1.6, "r²SCAN-D4": -1.4, "LC-ωPBE-D3(BJ)": -1.0, "CCSD(T)": -3.8}, "agreement": "The 5 methods agree in sign, and span 2.8, or 200% of ωB97M-V's value. They share the structures and the model of the water, whose errors aren't in that spread.", "in_another_continuum": {"ωB97M-V in C-PCM": -1.8}}], "free_energy's_parts_kJ_per_mol": {"ωB97M-V energy in a vacuum": 1262.1, "ωB97M-V SMD solvation": -49.6, "the protons' cited hydration": -1112.5, "B3LYP-D4 nuclear motion, with spin and symmetry": -107.9, "total with no outer waters": -7.9, "ωB97M-V change to the model with outer waters": 43.0, "total with 12 outer waters": 35.1}, "species": [{"species": "[Hg(SO₄)(H₂O)₅]", "spin": "singlet", "coordination_number": 6, "shape": "octahedral", "opposite_each_other": ["H₂O and H₂O", "H₂O and H₂O", "H₂O and sulfuryl O of SO₄"], "bonds_to_the_centre": [{"donor": "sulfuryl O of SO₄", "B3LYP-D4_lengths_Å": [2.295], "ωB97M-V_bond_orders": [0.18]}, {"donor": "H₂O", "B3LYP-D4_lengths_Å": [2.389, 2.449, 2.449, 2.453, 2.456], "ωB97M-V_bond_orders": [0.13, 0.1, 0.12, 0.1, 0.11]}], "ωB97M-V_charges_e": {"Hg": 1.51, "SO₄": -1.69, "H₂O, on average": 0.04}, "most_positive_proton": {"on": "O", "ωB97M-V_charge_e": 0.435, "B3LYP-D4_bond_length_Å": 0.972}, "ωB97M-V_levels_eV": {"highest filled": -9.899, "lowest empty": -0.151}, "ωB97M-V_dipole_D": 24.57, "ωB97M-V_SMD_solvation_energy_kJ_per_mol": -321.3, "CCSD_T1_diagnostic": 0.0151, "B3LYP-D4_zero_point_energy_kJ_per_mol": 361.0, "symmetry_number": 4, "searched": {"relaxations by the learned potential": 220, "constitutions ranked by DFT": 26, "forms that DFT began to relax": 9}, "other_forms": [{"form": "[Hg(SO₄)(H₂O)₄]", "spin": "singlet", "shape": "trigonal bipyramidal", "donors": {"sulfuryl O of SO₄": 1, "H₂O": 4}, "free_energy_above_it_with_no_outer_waters_kJ_per_mol": {"ωB97M-V": 3.0, "PBE0-D3(BJ)": 0.1, "r²SCAN-D4": 4.6, "LC-ωPBE-D3(BJ)": -1.4}}, {"form": "[Hg(SO₄)(H₂O)₃]", "spin": "singlet", "shape": "seesaw", "donors": {"sulfuryl O of SO₄": 1, "H₂O": 3}, "free_energy_above_it_with_no_outer_waters_kJ_per_mol": {"ωB97M-V": 9.5, "PBE0-D3(BJ)": 4.0, "r²SCAN-D4": 13.0, "LC-ωPBE-D3(BJ)": -0.5}}], "B3LYP-D4_harmonic_wavenumbers_cm⁻¹": "23 26 30 42 48 61 64 70 78 85 88 118 124 136 154 196 211 225 229 239 281 385 389 430 439 443 446 469 491 501 504 512 551 576 590 598 886 905 912 980 1052 1131 1570 1571 1574 1582 1584 3233 3248 3737 3745 3746 3795 3796 3815 3823 3823", "B3LYP-D4_atoms_Å": "Hg 0.000 0.000 0.000; O -1.919 -2.588 -3.291; S -1.235 -2.342 -2.018; O -1.027 -0.841 -1.872; O 0.099 -3.000 -1.987; O -2.055 -2.810 -0.868; O -1.414 -1.468 1.357; O 1.726 -1.723 -0.286; O 1.272 0.891 1.814; O -1.593 1.770 0.570; O 1.128 1.675 -1.392; H 1.219 -2.309 -0.912; H -1.586 2.436 -0.137; H 1.284 1.292 -2.271; H -0.846 -2.010 1.928; H 0.707 0.964 2.602; H -1.709 -2.073 0.622; H 1.801 -2.230 0.538; H 2.016 1.837 -1.031; H 1.969 0.260 2.062; H -2.490 1.397 0.549", "its_clusters_with_outer_waters": [{"hydrogen_bonds_given_to_the_outer_waters": 9, "hydrogen_bonds_taken_from_them": 9, "ωB97M-V_charge_on_them_e": 0.09, "B3LYP-D4_bonds_to_the_centre_Å": {"sulfuryl O of SO₄": [2.249], "H₂O": [2.339, 2.461, 2.499, 2.505, 2.56]}, "ωB97M-V_chemical_potential_less_that_with_no_outer_waters_kJ_per_mol": -12.5}], "the_first_cluster's_B3LYP-D4_atoms_Å": "Hg 0.000 0.000 0.000; O -1.629 -2.164 -3.659; S -0.901 -2.155 -2.385; O -0.616 -0.696 -2.048; O 0.395 -2.865 -2.478; O -1.720 -2.714 -1.287; O -1.001 -1.208 1.897; O 1.467 -2.097 0.029; O 1.323 1.045 1.622; O -2.140 1.139 0.609; O 0.472 2.106 -1.271; H 1.326 -2.470 -0.867; H -2.235 1.917 0.012; H 0.511 1.899 -2.237; H -0.878 -0.628 2.667; H 0.662 1.240 2.333; H -0.523 -2.049 2.082; H 1.024 -2.732 0.644; H 1.351 2.450 -0.979; H 1.949 0.339 1.943; H -2.768 0.444 0.281; O -1.970 3.234 -1.145; H -1.002 3.024 -1.166; H -2.048 4.167 -0.896; O -2.177 -4.493 0.756; H -2.916 -3.963 1.136; H -1.963 -4.008 -0.069; O 2.572 -1.267 -3.312; H 1.816 -1.834 -3.050; H 3.309 -1.584 -2.770; O -3.620 -0.925 -0.396; H -2.905 -1.564 -0.623; H -3.921 -0.634 -1.289; O 3.088 -0.924 1.968; H 3.029 -1.510 2.738; H 2.695 -1.436 1.228; O -3.878 -0.326 -3.134; H -3.477 0.559 -3.288; H -3.184 -0.958 -3.407; O -4.292 -2.817 1.589; H -4.207 -2.102 0.921; H -4.107 -2.384 2.436; O 0.140 -3.664 1.843; H -0.702 -4.093 1.529; H 0.519 -4.237 2.526; O 2.758 2.805 0.034; H 2.336 2.292 0.759; H 2.799 3.718 0.357; O -0.920 1.407 3.101; H -1.508 1.466 2.314; H -1.172 2.134 3.689; O -2.657 2.157 -3.566; H -2.508 2.648 -2.721; H -3.114 2.775 -4.155; O 0.011 1.274 -3.846; H -0.161 0.438 -3.359; H -0.885 1.670 -3.910"}, {"species": "[Hg(SO₄)(OH)(H₂O)₂]⁻", "spin": "singlet", "coordination_number": 4, "shape": "distorted seesaw", "opposite_each_other": ["OH and sulfuryl O of SO₄"], "bonds_to_the_centre": [{"donor": "sulfuryl O of SO₄", "B3LYP-D4_lengths_Å": [2.069], "ωB97M-V_bond_orders": [0.32]}, {"donor": "OH", "B3LYP-D4_lengths_Å": [2.016], "ωB97M-V_bond_orders": [0.48]}, {"donor": "H₂O", "B3LYP-D4_lengths_Å": [2.735, 2.787], "ωB97M-V_bond_orders": ["under 0.03", "under 0.03"]}], "ωB97M-V_charges_e": {"Hg": 1.37, "SO₄": -1.62, "OH": -0.65, "H₂O, on average": -0.05}, "most_positive_proton": {"on": "O", "ωB97M-V_charge_e": 0.41, "B3LYP-D4_bond_length_Å": 0.969}, "ωB97M-V_levels_eV": {"highest filled": -10.054, "lowest empty": 0.231}, "ωB97M-V_dipole_D": 12.07, "ωB97M-V_SMD_solvation_energy_kJ_per_mol": -309.2, "CCSD_T1_diagnostic": 0.0161, "B3LYP-D4_zero_point_energy_kJ_per_mol": 203.2, "symmetry_number": 1, "searched": {"relaxations by the learned potential": 220, "constitutions ranked by DFT": 21, "forms that DFT began to relax": 9}, "other_forms": [{"form": "[Hg(SO₄)(OH)(H₂O)]⁻", "spin": "singlet", "shape": "T-shaped", "donors": {"sulfuryl O of SO₄": 1, "OH": 1, "H₂O": 1}, "free_energy_above_it_with_no_outer_waters_kJ_per_mol": {"ωB97M-V": -3.5, "PBE0-D3(BJ)": -4.5, "r²SCAN-D4": -1.3, "LC-ωPBE-D3(BJ)": -6.9}}, {"form": "[Hg(SO₄)(OH)]⁻", "spin": "singlet", "shape": "linear", "donors": {"sulfuryl O of SO₄": 1, "OH": 1}, "free_energy_above_it_with_no_outer_waters_kJ_per_mol": {"ωB97M-V": -8.7, "PBE0-D3(BJ)": -10.9, "r²SCAN-D4": -4.0, "LC-ωPBE-D3(BJ)": -15.8}}], "B3LYP-D4_harmonic_wavenumbers_cm⁻¹": "30 36 65 77 95 106 118 132 136 183 202 258 263 310 354 375 425 467 533 566 585 626 742 766 846 919 1003 1104 1162 1587 1588 3446 3456 3774 3814 3815", "B3LYP-D4_atoms_Å": "Hg 0.000 0.000 0.000; O -1.323 0.472 -1.519; S -2.548 1.425 -1.358; O -3.162 1.482 -2.680; O -2.039 2.737 -0.915; O -3.443 0.834 -0.346; O 1.450 -0.558 1.285; O 0.004 2.585 0.895; O -2.110 -0.208 1.809; H -1.928 0.499 2.447; H 1.596 -1.508 1.151; H -0.363 2.530 1.790; H -2.699 0.203 1.134; H -0.769 2.778 0.314", "forms_compared_with_outer_waters": {"about": "Each is from its own search, and as DFT left it. Their free energies are by ωB97M-V and the learned potential's vibrations, and are unsure by about 10 kJ/mol. ", "forms": [{"form": "[Hg(SO₄)(OH)(H₂O)₂]⁻", "spin": "singlet", "shape": "seesaw", "donors": {"sulfuryl O of SO₄": 1, "OH": 1, "H₂O": 2}, "free_energy_kJ_per_mol": 0}, {"form": "[Hg(SO₄)(OH)(H₂O)]⁻", "spin": "singlet", "shape": "T-shaped", "donors": {"sulfuryl O of SO₄": 1, "OH": 1, "H₂O": 1}, "free_energy_kJ_per_mol": 16}]}, "its_clusters_with_outer_waters": [{"hydrogen_bonds_given_to_the_outer_waters": 5, "hydrogen_bonds_taken_from_them": 8, "ωB97M-V_charge_on_them_e": -0.2, "B3LYP-D4_bonds_to_the_centre_Å": {"sulfuryl O of SO₄": [2.083], "OH": [2.046], "H₂O": [2.631, 2.736]}, "ωB97M-V_chemical_potential_less_that_with_no_outer_waters_kJ_per_mol": 5.4}], "the_first_cluster's_B3LYP-D4_atoms_Å": "Hg 0.000 0.000 0.000; O 0.130 0.494 -2.019; S -1.060 0.302 -2.984; O -0.485 -0.112 -4.268; O -1.741 1.607 -3.098; O -1.953 -0.725 -2.420; O -0.055 -0.827 1.871; O -2.187 1.533 0.592; O -2.502 -2.447 -0.180; H -2.731 -1.850 0.564; H 0.030 -1.795 1.705; H -2.572 0.853 1.187; H -2.285 -1.854 -0.926; H -2.866 1.709 -0.102; O -3.954 2.018 -1.492; H -4.357 1.120 -1.587; H -3.176 1.966 -2.091; O 1.599 1.965 0.712; H 0.898 2.625 0.931; H 1.847 1.565 1.577; O -2.082 -1.737 -5.850; H -1.489 -1.212 -5.266; H -2.394 -2.467 -5.294; O 2.018 0.456 3.030; H 1.250 -0.086 2.705; H 1.712 0.867 3.851; O -4.754 -0.553 -2.086; H -3.815 -0.701 -2.319; H -5.217 -0.406 -2.943; O -6.023 0.071 -4.474; H -5.367 -0.010 -5.220; H -6.836 -0.360 -4.777; O -3.235 2.488 -5.293; H -4.072 2.687 -4.812; H -2.633 2.179 -4.583; O -0.183 -3.460 0.930; H -0.442 -4.169 1.538; H -1.023 -3.180 0.488; O -5.581 2.745 -3.758; H -5.108 2.626 -2.907; H -5.873 1.836 -3.995; O -2.747 -0.726 2.068; H -3.148 -0.892 2.934; H -1.763 -0.792 2.190; O -4.114 0.093 -6.372; H -3.413 -0.578 -6.192; H -3.733 0.949 -6.057; O -0.557 3.610 1.216; H -0.662 3.873 2.142; H -1.224 2.892 1.071"}], "run_times": ["a search by a learned potential (OrbMol-v2, with a cheap continuum), with single points and forces by B3LYP-D4 in C-PCM water in PySCF, 2 runs (20 to 21 atoms): 345 to 363 s each on 16 vCPUs (AMD EPYC).", "relaxation of the likeliest forms by B3LYP-D4 in C-PCM water, in PySCF, 3 runs (18 to 21 atoms): 293 to 1,313 s each on 8 vCPUs (AMD EPYC, Intel Xeon).", "a search by a learned potential (OrbMol-v2, with a cheap continuum), with single points by B3LYP-D4 in C-PCM water in PySCF (3 atoms): 18 s on 8 vCPUs (AMD EPYC).", "relaxation of the likeliest forms by B3LYP-D4 in C-PCM water, in PySCF (3 atoms): 17 s on 4 vCPUs (AMD EPYC).", "vibrations by B3LYP-D4 in C-PCM water, in PySCF, 2 runs (3 to 8 atoms): 5 to 123 s each on 4 vCPUs (AMD EPYC).", "def2-TZVPD single points in PySCF, in four functionals in SMD water, and in ωB97M-V also in C-PCM and a vacuum, 10 runs (3 to 21 atoms): 11 to 926 s each on 4 vCPUs (AMD EPYC, Intel Xeon).", "vibrations by B3LYP-D4 in C-PCM water, in PySCF, 6 runs (11 to 21 atoms): 99 to 585 s each on 16 vCPUs (AMD EPYC, Intel Xeon).", "a search of outer waters by a learned potential (OrbMol-v2, with a cheap continuum), 3 runs (44 to 57 atoms): 664 to 968 s each on 32 vCPUs (AMD EPYC, Intel Xeon).", "relaxation with outer waters by B3LYP-D4 in C-PCM water, in PySCF, 3 runs (44 to 57 atoms): 1,249 to 2,414 s each on 16 vCPUs (AMD EPYC, Intel Xeon).", "vibrations with outer waters by B3LYP-D4 in C-PCM water, in PySCF, 5 runs (50 to 57 atoms): 1,714 to 3,080 s each on 32 vCPUs (AMD EPYC, Intel Xeon).", "def2-TZVPD single points in PySCF, in three functionals in SMD water (57 atoms): 840 s on 32 vCPUs (AMD EPYC).", "a search for forms with more bound waters by a learned potential (OrbMol-v2, with a cheap continuum), with single points by B3LYP-D4 in C-PCM water in PySCF (20 atoms): 111 s on 8 vCPUs (AMD EPYC).", "def2-TZVPD single points in PySCF, in three functionals in SMD water, 2 runs (44 to 50 atoms): 764 to 1,135 s each on 16 vCPUs (AMD EPYC)."]}